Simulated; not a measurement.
{"property": "migration barrier of a dopant or an impurity", "host": "GaN", "host_structure": "wurtzite", "guest": "W", "defect": "interstitial W", "charge": 3, "unpaired_electrons": 1, "choice_of_charge": "A rough first look in r²SCAN tried the charges +6, +5, +4, +3 and +2. This one was taken as the lowest of those over part of the gap. It needn't be the stable one at a given Fermi level.", "definition": "The highest point of the lowest path that was found on which the guest can travel without end in at least one direction, counted from the defect's lowest form (a form is a relaxed local minimum), at a fixed charge and spin. As for diffusion in equilibrium, the path needn't pass through that form, though a guest that starts there has to get out of it first. The guest may take a host atom's site while that atom stays beside it (within 3.3 Å for the lowest form, unless the path has a lower one, and about 4.7 Å on the way, or 0.3 Å more in the larger cell). It leaves out the energy to form the defect, and any trapping at others.", "method": "Plane-wave PAW DFT in our DFT code, on the host's r²SCAN lattice, with the supercell fixed and all atoms free. Forms were relaxed from many starts and joined by climbing-image elastic bands, in r²SCAN at 420 eV, in 96 sites with one mean-value k-point. The search then went on from its low forms and hops in 300 sites with one mean-value k-point. In all it took 119 relaxations and 97 bands in r²SCAN. r²SCAN's barrier is from single points on the deciding structures, at 520 eV with 2×2×2 k-points. HSE06's adds to each of those the change from r²SCAN to HSE06 in the 96-site cell, where both relaxed the forms and the bands. HSE06 had no search of its own. The number of unpaired electrons was held, and a path on which it changes could be lower. A charged cell has a uniform background, and no correction, which would nearly cancel in a barrier. There is no zero-point, thermal, spin–orbit or added dispersion term.", "known_errors": "Against measured barriers of interstitials, r²SCAN missed 13 in covalent semiconductors, mostly silicon, by 0.11 eV on average (at worst 0.75 too low); 5 of H, Li and He in TiO₂, SnO₂ and In₂O₃ by 0.42 eV on average (at worst 1.15 too low); and 10 loosely measured ones, most in nitrides, by 0.43 eV on average (at worst 1.15 too low). HSE06 did about as well. None was of a halogen or in HfO₂, ZrO₂ or Al₂O₃, and a measured barrier can include trapping or be along a harder direction. The search can miss a lower form or path. A second one, with other random starts and twice the effort, moved 3 of 97 barriers by over 0.1 eV. VASP, on the same structures, came within 0.02 eV of 18 r²SCAN barriers of closed-shell defects in hosts with a gap, on average, and 0.11 at worst.", "migration_barrier_eV": {"r2SCAN": 1.35, "HSE06": 1.44}, "r2SCAN_barrier_is_for_travel": "within the (0 0 1) plane", "directions": {"about": "These are r²SCAN's as relaxed, and those by extent count from form A. Directions and planes are in the conventional cell, and stand for their equivalents, which together may span more dimensions than one path does. All but the lowest had a lighter search, and so are upper bounds.", "r2SCAN_barriers_by_extent_of_travel_eV": {"within the (0 0 1) plane": 1.35, "in all three dimensions": 1.52}}, "path": {"about": "Structures and energies here are r²SCAN's as relaxed, before the final single points, and energies count from form A. A letter stands for all of a form's copies by symmetry, and a hop may be taken either way. Up to five of the lowest forms are listed, with those on the path. Other atoms than those named may lie well off their sites.", "forms": {"A": {"r2SCAN_energy_eV": 0.0, "is": "W 0.5 Å from a site of Ga, with a displaced Ga atom 2.4 Å from it. Nearest to the guest are 3 N at 1.96 to 1.99 Å and 1 Ga at 2.41 Å."}, "B": {"r2SCAN_energy_eV": 0.31, "is": "W 0.8 Å from a site of Ga, with a displaced Ga atom 2.4 Å from it. Nearest to the guest are 3 N at 1.91 to 1.97 Å."}, "C": {"r2SCAN_energy_eV": 0.47, "is": "W between the sites. Nearest to the guest are 4 N at 1.91 to 2.27 Å and 1 Ga at 2.36 Å."}, "D": {"r2SCAN_energy_eV": 0.51, "is": "W between the sites. Nearest to the guest are 1 N at 1.90 Å, 4 N at 2.18 to 2.37 Å and 1 Ga at 2.34 Å."}, "E": {"r2SCAN_energy_eV": 0.73, "is": "W on a site of Ga, with a displaced Ga atom 2.5 Å from it. Nearest to the guest are 4 N at 1.92 to 2.10 Å."}}, "hops": [{"hop": 1, "between": ["D", "A"], "largest_moves": "W by 2.5 Å and Ga by 2.1 Å", "r2SCAN_energies_along_it_eV": [0.51, 0.63, 0.66, 1.35, 1.02, 0.49, 0.0], "is_the_highest": true, "its_moments_or_occupations_change_on_the_way": true}], "a_sequence_of_hops_that_repeats": [1, 1], "at_the_highest_saddle": "Nearest to the guest are 3 N at 1.93 to 1.98 Å and 1 Ga at 2.29 Å."}, "r2SCAN_as_relaxed_by_sites_in_the_supercell_eV": {"96": 1.31, "300": 1.35, "96, for the larger cell's form and saddle": 1.32}, "structures": {"about": "The cells are the host's r²SCAN ones. The atoms are those within 4.5 Å of the guest, in Å from it, as r²SCAN relaxed them. The saddle needn't lie beside the lowest form.", "space_group": "P6_3mc (186)", "conventional_cell_ang": [[3.183, 0.0, 0.0], [-1.591, 2.757, 0.0], [0.0, 0.0, 5.183]], "supercell_ang": [[0.0, 0.0, 15.55], [15.915, 0.0, 0.0], [-7.957, 13.783, 0.0]], "lowest_form": ["W 0.00 0.00 0.00", "N 1.70 0.98 -0.07", "N 0.08 -1.97 -0.26", "N -1.66 1.06 -0.26", "Ga -1.42 -0.82 1.77", "N 0.04 0.03 -2.45", "N 0.12 0.07 2.54", "Ga 1.73 1.00 -2.10", "Ga 0.08 -1.94 -2.21", "Ga -1.64 1.04 -2.21", "Ga -1.56 -2.87 0.37", "Ga -3.26 0.09 0.37", "Ga 1.71 -2.78 0.53", "Ga -1.55 2.87 0.53", "Ga 3.30 0.02 0.57", "Ga 1.67 2.85 0.57", "N -3.13 -1.81 -0.15", "N 3.25 -1.80 -0.11", "N 0.06 3.71 -0.11", "Ga 1.73 1.00 3.15", "Ga 0.26 -1.86 3.28", "Ga -1.48 1.16 3.28", "N -1.50 -2.65 2.47", "N -3.04 0.02 2.47", "N 1.71 -2.74 2.48", "N -1.52 2.85 2.48", "N 3.27 0.04 2.50", "N 1.67 2.82 2.50", "N -1.56 -2.76 -2.73", "N -3.17 0.03 -2.73", "Ga -3.14 -1.81 -2.12", "N 3.26 0.03 -2.70", "N 1.65 2.81 -2.70", "N 1.71 -2.76 -2.75", "N -1.53 2.86 -2.75", "Ga 3.27 -1.81 -2.07", "Ga 0.06 3.73 -2.07"], "highest_saddle": ["W 0.00 0.00 0.00", "N -0.74 1.40 -1.10", "N 0.78 -1.47 -1.03", "N -0.74 -0.61 1.74", "Ga -2.18 -0.68 -0.14", "Ga 0.90 2.41 -0.45", "Ga 2.52 -0.62 -0.46", "N 0.71 2.15 1.51", "N 2.29 -0.60 1.50", "Ga -0.90 1.36 2.31", "N 2.33 1.24 -1.07", "Ga 0.84 -1.64 2.31", "Ga -2.48 2.22 -0.44", "Ga 2.34 1.25 2.19", "Ga -0.87 1.25 -3.10", "Ga 0.69 -3.38 -0.41", "Ga 0.68 -1.52 -3.05", "N -2.45 2.16 1.51", "N -3.02 -1.79 -1.26", "Ga -2.47 -1.62 2.30", "N 0.72 -3.38 1.53", "N -0.93 -0.61 -3.62", "Ga 2.31 1.24 -3.06", "N -3.93 -0.60 1.40", "N 0.73 2.17 -3.67", "N 0.73 4.12 -1.11", "Ga -2.56 -1.56 -3.12", "N 2.28 -0.61 -3.64", "N -4.04 1.20 -1.09", "Ga -2.57 -3.50 -0.46", "N 3.97 -1.57 -1.11", "N -2.46 -3.37 1.51", "N -0.87 1.24 4.19", "N -0.91 -4.26 -1.07"]}, "warnings_in_any_run_including_those_set_aside": {"cutoff_below_recommended": "The cutoff of 420 eV is below the recommended 500 eV.", "changed_orbitals": "An atom's p, d or f electrons moved to other orbitals or atoms between two SCF runs.", "lost_moment": "An atom or the cell lost its initial magnetic moment.", "changed_spin": "The magnetic moment of an atom or the cell changed by 0.0 Bohr magnetons between two SCF runs.", "neb_electronic_states": "The barrier may be based on energies from two different electronic states.", "neb_end_point": "The last end point is at least 0.047 eV higher than another geometry on the same side of the energy maximum, so the barrier from this end point is underestimated."}, "run_times": ["a first look at one charge, with several r²SCAN relaxations side by side, in our DFT code (97 atoms): 927 s on 16 vCPUs (AMD EPYC).", "a stretch of the search, which is many r²SCAN relaxations and elastic bands, in our DFT code, 6 runs (97 atoms): 4,214 to 7,113 s each on 16 vCPUs (AMD EPYC).", "r²SCAN single point, in our DFT code, 2 runs (97 atoms): 22 to 27 s each on 16 vCPUs (AMD EPYC).", "a stretch of the search, which is many r²SCAN relaxations and elastic bands, in our DFT code, 6 runs (301 atoms): 2,860 to 9,184 s each on 32 vCPUs (AMD EPYC).", "r²SCAN single point, at the higher cutoff and on the finer mesh, in our DFT code, 2 runs (301 atoms): 596 to 940 s each on 16 vCPUs (AMD EPYC).", "r²SCAN single point, at the higher cutoff and on the finer mesh, in our DFT code (301 atoms): 665 s on 32 vCPUs (AMD EPYC).", "relaxations in r²SCAN and then in HSE06, in our DFT code (97 atoms): 291 s on 16 vCPUs (AMD EPYC).", "elastic bands in r²SCAN and then in HSE06, with their ends' relaxations, in our DFT code (97 atoms): 4,375 s on 16 vCPUs (AMD EPYC).", "HSE06 single point, in our DFT code (97 atoms): 194 s on 16 vCPUs (AMD EPYC)."]}